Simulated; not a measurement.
{"formula": "LiBeP", "space_group": "P4/nmm", "property": "point defect", "of": {"defect": "Al on Be's site"}, "method": {"name": "DD-RSH-CAM supercell at one k-point, with the atoms held where r²SCAN left them after a search in PBEsol, and corrected for its size", "program": "VASP 6.6.1, with our DFT code for the band gap and the permittivities, and pydefect 0.10.1 for the correction", "known_error": "Seventeen donors' levels were 0.19 eV from measured ones on average, but the six deeper than 0.1 eV were 0.4 off and the worst 1.7."}, "notes": ["Charges from +1 to −1 were calculated, in a supercell of 60 atoms whose images lie 10.1 Å apart. There, at one mean-value k-point, away from Γ, VASP relaxed eight defect structures with PBEsol, and then, with r²SCAN, the best at each charge that the defect held. A relaxation stops, often at its first step in the second functional, once it is predicted to gain under 4 meV more in the first or 8 meV in the second, and that gain is counted. One that runs out of steps may have up to 50 meV left. The size correction (after Kumagai and Oba) uses a static permittivity of 10.9 to 16.4 by axis.", "Only the nearest neighbours are listed, so longer bonds may be left out.", "A shallow level's depth isn't the hybrid's own, since the model takes its mass and permittivity from the study in r²SCAN.", "The remaining notes are on the crystal's structure and ground state.", "The gap in r²SCAN is typically 20 to 30% too narrow, by our tests."], "caution": "Some of these results are doubtful; see the notes after them.", "structure": {"origin_choice": 2, "cell": {"a": 3.608, "c": 6.003}, "sites": [["Li", "2c", 0.25, 0.25, 0.3535], ["Be", "2a", 0.75, 0.25, 0], ["P", "2c", 0.25, 0.25, 0.783]], "relaxed_in": "r²SCAN", "starting_structure": "a measured one from the Crystallography Open Database"}, "values": {"host_band_gap_eV": 1.93, "stable_charges": [1, 0], "transition_levels": [{"charges": "+1/0", "above_valence_band_eV": 1.9, "below_conduction_band_eV": 0.02, "kind": "shallow donor"}]}, "ground_state": {"method": "r²SCAN", "program": "our DFT code", "energy_above_hull_meV_per_atom": 0, "magnetic_order": "none"}, "notes_on_the_results": {"notes": ["VASP then ran DD-RSH-CAM on two of the defect's structures and on the perfect cell, with the atoms held. Those are the states that were stable in r²SCAN or might become so, and the hybrid hasn't tested any other charge. The valence-band top is the perfect cell's highest level, moved by r²SCAN's step from its k-point to the true top, and the gap of 1.9 eV is DD-RSH-CAM's by our DFT code. DD-RSH-CAM's share of exact exchange falls from 100% at short range to 13% at long range, which is the inverse of the crystal's electronic permittivity, and is half way between at 0.4 Å.", "As the Fermi level rises through the gap, the defect's charge goes from +1 to 0. (+1/0) is shallow: no deeper state of its electron was found, and a hydrogen-like model with a calculated band mass of 0.33 free-electron masses binds it by roughly 0.022 eV. No negative state was found to be stable in the gap.", "Counting from the valence-band top, the study from r²SCAN's energies, in HSE06's gap of 1.8 eV, has (+1/0) shallow, about 0.022 eV from the conduction-band bottom by a hydrogen-like model.", "At a charge of +1, it has 4 P at 2.31 Å and 4 Be at 2.62 Å, where Be had 4 P at 2.23 Å and 4 Be at 2.55 Å.", "In DD-RSH-CAM some of the charge is in a band at a charge of 0, so that state is left out.", "At a charge of −1 the extra electrons spread widely from each of the search's usual starting structures that settled in PBEsol, whose conduction band lies too low. A DX centre isn't ruled out.", "These further numbers aren't settled. A state at a charge of 0 isn't counted, since some of the charge is in a band. If it is counted, then by DD-RSH-CAM's own states, at +1 and 0, (+1/0) lies 0.08 eV inside the conduction band. The energy of so spread an electron depends on the cell. At its one k-point, the perfect crystal's lowest empty level lies 0.63 eV above the conduction-band bottom, and the electron gains up to 0.27 eV by exchange with itself."]}, "run_times": {"this_property": ["Our DFT code, r²SCAN DFPT permittivity and Born charges with their ground state (6 atoms, 192 k-points, 1,152-point k-mesh for the density and further k-points of its own for the field's response): 75 s on 4 vCPUs (AMD EPYC 7R43).", "Our DFT code, RPA@r²SCAN dielectric matrix at one q-point with its ground state (6 atoms, 8 k-points, 702 empty bands, 150 eV screening cutoff): 10 s on 4 vCPUs (Intel Xeon).", "Our DFT code, DD-RSH-CAM single point (6 atoms, 128 k-points): 13 s on 16 vCPUs (Intel Xeon).", "Our DFT code, DD-RSH-CAM's screened stand-in single point with band energies (6 atoms, 128 k-points, bands at 3 k-points): 25 s on 16 vCPUs (Intel Xeon).", "Our DFT code, r²SCAN single point (6 atoms, 128 k-points): 7 s on 4 vCPUs (Intel Xeon Platinum 8259CL).", "Our DFT code, HSE06 single point with band energies (6 atoms, 128 k-points, bands at 3 k-points): 17 s on 16 vCPUs (AMD EPYC).", "Our DFT code, r²SCAN single point with band energies (6 atoms, 216 k-points, bands at 4 k-points): 5 s on 4 vCPUs (AMD EPYC).", "Our DFT code, r²SCAN DFPT Γ-point phonons, permittivity and Born charges with their ground state (6 atoms, 192 k-points, 600-point k-mesh for the density and further k-points of its own for the field's response): 35 s on 4 vCPUs (AMD EPYC).", "pydefect, finite-size charge corrections, 8 runs: 2 to 3 s each on 4 vCPUs, summing to 17 s.", "Its runs, timed or not, include those on the perfect crystal, and the semilocal search for the defect's structures."]}}